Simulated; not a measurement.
{"formula": "BaCaPdAg", "space_group": "R3m", "property": "orbital make-up of the electronic states", "method": {"name": "r²SCAN, with Löwdin's projections of the states", "program": "our DFT code", "known_error": "In our tests on 61 crystals, our DFT code and VASP agreed within 0.05 eV on a centre and 1 point on a share nine times in ten, but another choice of orbitals often changes a share by 10 to 60% of itself, and typically moves a centre by 0.1 eV, or by 0.3 for an early metal's d and 0.7 for a metal's p."}, "notes": ["Our DFT code projects the states on free atoms' orbitals, made orthogonal by Löwdin's method, and our own script averages over energy, so counts and shares are approximate.", "A shell's centre is the mean energy of the middle 80% of its filled states, over all its element's atoms, and its marks are the means around their 10% and 90% points. Its count includes its share of the bonds, so a formally empty shell has one too.", "Energies are from the Fermi level, and states are counted down to −12 eV, or −17 for Ba 5p. A shell may have gaps between its marks, so its centre is a mean and needn't be a level. Weight in a distant band can pull a mark far out, and the centre too.", "Densities of states are of both spins, and are converged to about 5%, except beside narrow peaks and in dips. Those at the Fermi level are averaged over about 0.1 eV, so beside a steep edge they take in its tail.", "The rest of the states lies in shells that aren't named, such as most elements' outer s, or in no orbital, as between the atoms. Most metals' empty p shells aren't projected on, so their neighbours' counts and shares take in part of that weight.", "The empty d shells of Ba and Ca are projected on for the shares, and not for the counts.", "The d shells of Ba and Ca are wide enough to take in part of the neighbours' states, so their weight at the Fermi level can be too high.", "These states are calculated without spin–orbit coupling, which would split Ba 5p."], "values": {"filled_shells": {"Ba 5p": {"electrons_per_atom": 6.0, "centre_eV": -14.11, "lower_mark_eV": -14.2, "upper_mark_eV": -14.1}, "Pd 4d": {"electrons_per_atom": 9.7, "centre_eV": -2.61, "lower_mark_eV": -3.1, "upper_mark_eV": -2.3}, "Ag 4d": {"electrons_per_atom": 9.9, "centre_eV": -5.08, "lower_mark_eV": -5.2, "upper_mark_eV": -4.9}}, "states_at_the_fermi_level_per_eV_per_atom": 0.45, "mean_states_per_eV_per_atom_in_ranges_from_the_fermi_level": {"−1.5 to 0 eV": 0.41, "−0.3 to 0 eV": 0.35, "0 to 0.3 eV": 0.62, "0 to 1.5 eV": 0.77}, "shares_at_the_fermi_level_percent": {"Ba 5d": 38, "Ca 3d": 18, "Pd 4d": 4, "Ag 4d": 1, "the rest": 39}, "states_at_the_fermi_level_per_eV_per_atom_of_its_element": {"Ba 5d": 0.68, "Ca 3d": 0.33, "Pd 4d": 0.072, "Ag 4d": 0.017}}, "structure": {"cell": {"a": 5.009, "c": 16.578}, "sites": [["Ba", "3a", 0, 0, 0], ["Ca", "3a", 0, 0, 0.492], ["Pd", "3a", 0, 0, 0.8007], ["Ag", "3a", 0, 0, 0.2093]], "relaxed_in": "r²SCAN", "starting_structure": "a calculated one from the Alexandria database"}, "ground_state": {"method": "r²SCAN", "program": "our DFT code", "energy_above_hull_meV_per_atom": 79, "magnetic_order": "none"}, "notes_on_the_results": {"notes": ["Within 1.5 eV of the Fermi level the density of states, per eV and atom and averaged over about 0.1 eV, is highest (1.04) at +1.10 eV. Within 1.5 eV of the Fermi level it is lowest (0.16) at −0.85 eV."]}, "run_times": {"this_property": ["Our DFT code, r²SCAN single point with density of states, 2 runs (4 atoms, 9×9×9 k-mesh, 16×16×16 k-mesh for the density of states): 20 to 24 s each on 16 vCPUs (AMD EPYC).", "Of these, the runs added for the analysis of the shells (methods run: r²SCAN) used 6.4 vCPU-minutes.", "Of these, the runs added for the analysis of the Fermi level (methods run: r²SCAN) used 5.3 vCPU-minutes.", "A calculation may also rest on runs that weren't added for it."]}}